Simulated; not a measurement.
{"formula": "TlEuOs2O8", "space_group": "C2/c", "property": "Mössbauer parameters", "of": {"nucleus": "189Os"}, "method": {"name": "r²SCAN", "program": "dft", "known_error": "These runs use the DFT code's usual PAW data, as the ground state did."}, "notes": ["The parameters are for atoms at rest. Velocities are for the γ ray of 36.2 keV. The coupling is eQVzz, for the ground level's tabulated quadrupole moment Q of +860 mb (Stone, IAEA, INDC(NDS)-0833, 2021).", "The hyperfine field rests on the calculated magnetic order, leaves out its orbital and dipolar parts, which can be as large, and isn't given as a value. It has hardly been tested at this nucleus, and may be several times off.", "The isomer shift is against a source of ¹⁸⁹Ir, from the density at the nucleus by a straight line that is fitted to the measured shifts of 5 sites. So few sites, none of them in an alloy, make the known error itself unsure, and three of them are complex ions, which we calculated in salts of our own choice. We haven't compared this nucleus's calculated couplings with measured ones.", "Spin–orbit coupling is left out, which can move the gradients at and beside Tl, Eu and Os. In our tests it moved some heavy elements' by next to nothing, and Bi's in Bi₂Se₃ by over half.", "The gradients are those of the magnetic state, whose order, uneven filling of the orbitals or slight distortion can give a site a gradient or an asymmetry that the structure's symmetry forbids.", "The gradient at Os depends on how its open d shell is filled, which spin–orbit coupling, left out here, can change. In our tests on four salts of Fe with nearly degenerate d orbitals, the splittings were mostly 1.6 to 3 times too large.", "The remaining notes are on the crystal's structure and ground state.", "r²SCAN can make the volume of a compound of divalent Eu 5% too small. It also binds trivalent Eu too weakly, by about 0.6 eV for each Eu atom beyond its usual error, in our test against measurement.", "The magnetic orders were compared without spin–orbit coupling, which is strong on Os, and can change which is lowest.", "r²SCAN can give a metal moments that are too large, or that the real one lacks, and can choose the wrong order."], "caution": "The crystal's structure or ground state is in some doubt; see the notes after the results.", "structure": {"cell": {"a": 10.772, "b": 10.753, "c": 7.294, "beta": 130.54}, "sites": [["Tl", "4e", 0, 0.224, 0.25], ["Eu", "4e", 0, 0.7706, 0.25], ["Os", "8f", 0.1992, 0.4942, 0.7091], ["O", "8f", 0.0278, 0.3949, 0.985], ["O", "8f", 0.1246, 0.085, 0.6668], ["O", "8f", 0.1962, 0.4374, 0.4533], ["O", "8f", 0.2342, 0.1568, 0.1445]], "relaxed_in": "r²SCAN", "starting_structure": "a guess, made by putting other elements into another crystal's structure, and relaxing or resizing it with learned potentials"}, "values": {"sites": {"Os": {"isomer_shift_mm_per_s": -1.07, "quadrupole_coupling_mm_per_s": 20.68, "Vzz_1e21_V_per_m2": 29.0, "asymmetry": 0.51, "Vzz_axis": "at 13° to its shortest bond (to O)", "contact_hyperfine_field_T": null}}}, "ground_state": {"method": "r²SCAN", "program": "dft", "energy_above_hull_meV_per_atom": 0, "magnetic_order": "antiferromagnetic", "kind_of_order_is_decided_in_this_method": false}, "notes_on_the_results": {"notes": ["At Os the calculation gives a contact hyperfine field of size 52.3 T.", "By Löwdin's projections in the DFT code, Os's d orbitals hold 5.60 electrons, and dxy + dx²−y² − (dxz + dyz)/2 − dz² is +0.17, with z along the axis of Vzz. These counts move charge from anions to cations, so they compare only between sites with like neighbours, and to about 0.03 electron. A positive imbalance makes Vzz more positive, but uneven p orbitals, which aren't counted, often outweigh it.", "The remaining notes are on the crystal's structure and ground state.", "Its Eu has a moment of about 6 μB, which marks it as trivalent, or nearly so. The real trivalent ion has no moment in its ground state, since its orbital moment, which is left out here, cancels its spin. r²SCAN also puts its one empty majority-spin 4f level at or just above the Fermi level, which closes any real gap or makes it far too narrow.", "r²SCAN puts europium's filled 4f states too high, which often closes a gap. In that functional the crystal's electrons nearly fill whole bands, so the real one may well be a semiconductor."]}, "run_times": {"this_property": ["r²SCAN single point with electric field gradients (48 atoms, 168 k-points, spin-polarised): 4.6 min on 16 vCPUs (Intel Xeon).", "r²SCAN single point with electric field gradients on a coarser k-mesh as a check (48 atoms, 90 k-points, spin-polarised): 3.0 min on 16 vCPUs (Intel Xeon).", "r²SCAN single point (48 atoms, 160 k-points, spin-polarised): 3.5 min on 16 vCPUs (AMD EPYC).", "Together these used 3.0 vCPU-hours."]}}